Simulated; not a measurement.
{"formula": "Fe2Pd6Ge", "space_group": "Fmmm", "property": "orbital make-up of the electronic states", "method": {"name": "r²SCAN, with Löwdin's projections of the states", "program": "our DFT code", "known_error": "In our tests on 61 crystals, our DFT code and VASP agreed within 0.05 eV on a centre and 1 point on a share nine times in ten, but another choice of orbitals often changes a share by 10 to 60% of itself, and typically moves a centre by 0.1 eV, or by 0.3 for an early metal's d and 0.7 for a metal's p."}, "notes": ["Our DFT code projects the states on free atoms' orbitals, made orthogonal by Löwdin's method, and our own script averages over energy, so counts and shares are approximate.", "A shell's centre is the mean energy of the middle 80% of its filled states, over all its element's atoms, and its marks are the means around their 10% and 90% points. Its count includes its share of the bonds, so a formally empty shell has one too.", "Energies are from the Fermi level, and states are counted down to −12 eV, or −17 for Ge 4s and Ge 4p. A shell may have gaps between its marks, so its centre is a mean and needn't be a level. Weight in a distant band can pull a mark far out, and the centre too.", "Densities of states are of both spins, and are converged to about 5%, except beside narrow peaks and in dips. Those at the Fermi level are averaged over about 0.1 eV, so beside a steep edge they take in its tail.", "The rest of the states lies in shells that aren't named, such as most elements' outer s, or in no orbital, as between the atoms. Most metals' empty p shells aren't projected on, so their neighbours' counts and shares take in part of that weight.", "The remaining notes are on the crystal's structure and ground state.", "r²SCAN puts the magnetic metals Cr, Fe and Co too low in energy beside many of their compounds, so one that has been made can seem unstable, most of all where that element is among its competing phases.", "r²SCAN can give a metal moments that are too large, or that the real one lacks, and can choose the wrong order."], "caution": "The crystal's structure or ground state is in some doubt; see the notes after the results.", "structure": {"cell": {"a": 4.238, "b": 9.666, "c": 12.71}, "sites": [["Fe", "8i", 0, 0, 0.3311], ["Pd", "8h", 0, 0.3499, 0], ["Pd", "16m", 0, 0.1526, 0.166], ["Ge", "4a", 0, 0, 0]], "relaxed_in": "r²SCAN", "starting_structure": "a calculated one from the Alexandria database"}, "values": {"filled_shells": {"Fe 3d": {"electrons_per_atom": 6.4, "centre_eV": -3.99, "lower_mark_eV": -5.6, "upper_mark_eV": -1.2}, "Pd 4d": {"electrons_per_atom": 9.3, "centre_eV": -3.18, "lower_mark_eV": -5.2, "upper_mark_eV": -1.4}, "Ge 4s": {"electrons_per_atom": 1.4, "centre_eV": -9.61, "lower_mark_eV": -10.8, "upper_mark_eV": -2.4}, "Ge 4p": {"electrons_per_atom": 2.8, "centre_eV": -4.58, "lower_mark_eV": -6.5, "upper_mark_eV": -0.8}}, "states_at_the_fermi_level_per_eV_per_atom": 0.46, "mean_states_per_eV_per_atom_in_ranges_from_the_fermi_level": {"−1.5 to 0 eV": 0.78, "−0.3 to 0 eV": 0.5, "0 to 0.3 eV": 0.59, "0 to 1.5 eV": 0.73}, "shares_at_the_fermi_level_percent": {"Pd 4d": 37, "Fe 3d": 32, "Ge 4p": 10, "Ge 4s": 1, "the rest": 20}, "states_at_the_fermi_level_per_eV_per_atom_of_its_element": {"Fe 3d": 0.65, "Pd 4d": 0.25, "Ge 4s": 0.061, "Ge 4p": 0.41}}, "ground_state": {"method": "r²SCAN", "program": "our DFT code", "energy_above_hull_meV_per_atom": 40, "magnetic_order": "ferromagnetic"}, "notes_on_the_results": {"notes": ["Within 1.5 eV of the Fermi level the density of states, per eV and atom and averaged over about 0.1 eV, is highest (1.69) at −1.45 eV. Within 1.5 eV of the Fermi level it is lowest (0.45) at −0.70 eV.", "The remaining notes are on the crystal's structure and ground state.", "The crystal's relaxation moved far from the starting structure."]}, "run_times": {"this_property": ["Our DFT code, r²SCAN single point with density of states (9 atoms, 10×10×10 k-mesh, 18×18×18 k-mesh for the density of states, spin-polarised): 3.4 min on 16 vCPUs (Intel Xeon)."]}}